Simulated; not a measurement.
{"title": "Selective deposition: a molecule's loss from a full layer of BuSH [butanethiol] on bare Cu(111), by heat", "notation": "A star marks what is bound to the surface. Where an atom or a bond is called the face's, it may be the layer's.", "scope": "Only a few sorts of loss were searched, and “the by-product” is whatever leaves the layer. The molecule's going back as it came isn't among them. What a scission leaves on the metal wasn't followed further. No other isomer of what leaves was searched.", "series": [{"series": "Selective deposition: a molecule's loss from a layer of BuSH [butanethiol] on each surface, by heat", "what_changes": "the surface"}, {"series": "Selective deposition: a molecule's loss from a layer of each inhibitor on bare Cu(111), by heat", "what_changes": "the inhibitor"}], "method": {"slab": "The slab was cut from the bulk crystal, with 4 atomic layers. The lowest 2 are held at the bulk's places. Its pattern was then repeated in a wider cell. It carries a layer of C₄H₉S from BuSH, held by S–Cu bonds (BuSH → C₄H₉S* + ½ H₂), with 9 in the cell, or 6.1 per nm². Learned potentials proposed that packing, and it's full by our own criterion. For each sort of loss up to three molecules were tried, from the half that the potential finds better held (or the nearest pairs, for a disulfide), and the easiest is given. A weaker one may go sooner, and the last ones later. For this record DFT relaxed all but the 54 held atoms of the slab's 234 (Cu₁₀₈C₃₆H₈₁S₉), in a periodic cell of 13.08 by 13.08 Å at 120° (1.48 nm²) that is 30 Å high.", "dft": "Plane-wave PAW DFT, with a cutoff of 510 eV (around which the plane waves fade out), a 2×2 mesh of k-points shifted from Γ by 0.5 and 0.5 of a step, Gaussian smearing of 0.2 eV and a dipole correction. Each gas is one molecule in a box, at the same cutoff. Structures were converged on r²SCAN+rVV10's own forces, to 0.03 eV/Å unless a doubt says otherwise, by our optimiser, in which a learned potential only chooses the next point. Each energy is then a single point with a search for lower electronic states, magnetic ones included. The values in optB88-vdW, rev-vdW-DF2 and RPBE are such single points on r²SCAN+rVV10's structures, and not those methods' own minima or saddles. RPBE has no dispersion term, so can put a state that dispersion binds, as it does a large adsorbed molecule, far too high.", "search_for_reactions": "The sorts of reaction were chosen by rule, from the molecule's groups and the face's sites. Each was searched with the potential PET-MAD (PET-MAD-S 1.6, learned from r²SCAN without spin), with D3(BJ) added, from many conformers at a few sites of each kind, by climbing from half-made bonds and by driving them. DFT followed the likeliest paths of the likeliest sorts, going by their tops and by how firmly their products are held. A product is its own path's, where one was joined, and a lower one may lie at another site. A saddle has a negative curvature in DFT, and was followed down on both sides. No barrier was searched for between the layer and a path's own start. A lower path, or another reaction altogether, may exist.", "warnings": "The optimiser's points go through the program's interface for dynamics, which can warn of a trajectory's energy whenever the search jumps to an unrelated structure. A real change of electronic state at a given structure shows against its single point, and is then listed as a doubt.", "states": "All of these are r²SCAN+rVV10's, unless a key names another method. An atom's number is its place in the cell, and a bonded neighbour is any atom within about 1.3 times the sum of the covalent radii, which at a saddle can be a mere contact. Energies count from the surface before the step, with any arriving gas far away. An imaginary wavenumber is from DFT's curvature along a direction that the optimiser's model gave, so its size is a lower limit. Atoms' moments are Hirshfeld's. The dipole is the whole cell's, and is positive where its positive end is on top. Positions are those of the molecule and the atoms that hold it, with the vacuum along +z."}, "known_errors": ["This method's transition states missed our check against measurements: r²SCAN+rVV10 put 18 of 19, mostly of small molecules on silicon and metals, lower against the gas than experiments do, and was off by 0.38 eV on average (76% of their mean size, or 3.7 decades in a rate at 250 °C), and rev-vdW-DF2 by 0.30 eV (59%). A second check judged r²SCAN+rVV10's mean errors by pass marks that we fixed beforehand. Its measurements are mostly of small molecules, and its desorptions mostly of weakly bound ones, near 200 K. The 55 free-energy barriers to desorption from metals were 22% off, mostly too high, which passes, but is no better than guessing one value for all (rev-vdW-DF2 was 30% off, mostly too low, and misses). Without Au and Ag r²SCAN+rVV10's error is 32%, which would miss. The 31 on bare oxides and graphite were 18% off, which passes (rev-vdW-DF2 was 29% off, and misses). The 20 prefactors of desorption were 1.5 decades off, mostly too high, which only just passes, but is no better than guessing one value for all. The 16 free-energy barriers to a first reaction on metals were 26% off, mostly too low, which misses (rev-vdW-DF2 was 26% off, mostly too low, and misses). The 14 free-energy barriers to a layer's decomposition on metals were 51% off, mostly too high, which misses, and is no better than guessing one value for all (rev-vdW-DF2 was 50% off, and misses). The worst was four times too high, in a perfect layer that left its fragments no free site, and 3 more layers gave no value. The 10 chances that a precursor reacts at a collision were 4.2 decades off, too high in 8, which misses, and is no better than guessing one value for all (rev-vdW-DF2 was 4.0 decades off, too high in 8, and misses). About half of those references are our estimates from the dose that saturates a face, whereas the calculation is for its best site. The 12 chances that H₂ or CH₄ reacts at a collision with a metal were 1.6 decades off, too high in 12, which passes (rev-vdW-DF2 was 1.0 decades off, too high in 10, and passes). The 43 full layers' densities were 27% off, which misses. On metals the outcome was right for 42 of 43 molecules that react on heating, and 18 of 27 that leave whole, which misses. Another 5 of its slowest cases hadn't ended. No rate was checked for a precursor of Mo, Ru or Hf, on a native oxide, or for any precursor on a layer.", "Outside the rates, energies are electronic ones, extrapolated to no smearing, with no zero-point, thermal or entropy terms and no spin–orbit coupling. They hold for this slab and coverage, and the slab's size wasn't varied for this case.", "The layer is one small, perfect patch, and its neighbours' rearranging adds noise to every energy. A molecule beside a gap, a step or an earlier loss may go much sooner. One that has made further bonds to the face or to its neighbours, which this layer leaves out, may go much later.", "These are calculated steps on ideal slabs, and no forecast of whether or where a film grows, even where the methods agree. A rule that we built on such steps called 22 of 50 published cases of selective deposition rightly (44%), where always saying “no selectivity” gets 25."], "doubts": ["Some of these results are doubtful; see the notes after them."], "reactions": [{"sort": "loss of an alkene", "equation": "C₄H₉S* → C₄H₈ + SH*", "outcome": "DFT joined no sound path from the reactants to the product. A further search near the proposed top found a saddle.", "doubts": ["Some of these results are doubtful; see the notes after them."], "values": [{"quantity": "energy of the highest saddle, from the surface before it", "eV": {"r²SCAN+rVV10": 2.07, "optB88-vdW": 2.09, "rev-vdW-DF2": 2.08, "RPBE": 2.37}, "agreement": "The slab's 3 methods with dispersion agree on the sign, and span 0.02 eV, or 1% of r²SCAN+rVV10's value. RPBE, without dispersion, has the same sign as r²SCAN+rVV10."}, {"quantity": "reaction energy with the by-product in the gas, from the surface before it", "eV": {"r²SCAN+rVV10": 1.47, "optB88-vdW": 1.48, "rev-vdW-DF2": 1.31, "RPBE": -0.13}, "agreement": "The slab's 3 methods with dispersion agree on the sign, and span 0.17 eV, or 12% of r²SCAN+rVV10's value. RPBE, without dispersion, has the opposite sign to r²SCAN+rVV10."}], "states": [{"state": "the saddle", "lengths_Å": {"H190–S183": 1.73, "S183–C182": 3.76, "C181–H190": 1.29}, "imaginary_wavenumber_per_cm": 678, "bonded_neighbours_Å": {"C181": "H189 1.10, H190 1.29, C182 1.39, C180 1.51", "C182": "H191 1.08, H192 1.08, C181 1.39", "S183": "H190 1.73, Cu87 2.24, Cu91 2.26, Cu92 2.26", "H190": "C181 1.29, S183 1.73"}, "bader_charges_e": {"C181": -0.06, "C182": -0.08, "S183": -0.69, "H190": 0.16}, "moments_muB": {"cell": 0.56, "C181": 0.02, "C182": 0.42, "S183": -0.02, "H190": 0.04}, "work_function_eV": 3.13, "dipole_e_Å": 1.48}, {"state": "the surface after the step", "is": "a minimum", "lengths_Å": {"H162–S155": 1.36}, "bonded_neighbours_Å": {"S155": "H162 1.36, Cu86 2.30, Cu103 2.32", "H162": "S155 1.36"}, "bader_charges_e": {"S155": -0.38, "H162": -0.05}, "work_function_eV": 3.08, "dipole_e_Å": 1.53}], "positions_Å": {"the saddle": "Cu87 15.97 2.55 12.13; Cu91 15.98 -0.03 12.17; Cu92 18.22 1.25 12.18; C151 12.58 0.89 19.18; C152 13.40 1.07 17.92; C153 12.59 0.99 16.63; C154 13.44 1.16 15.38; S155 12.34 1.22 13.90; H156 11.82 1.67 19.28; H157 12.06 -0.07 19.19; H158 13.21 0.93 20.07; H159 14.20 0.33 17.88; H160 13.90 2.05 17.96; H161 12.06 0.04 16.57; H162 11.81 1.76 16.63; H163 14.15 0.34 15.24; H164 14.00 2.10 15.38; C180 16.67 1.91 17.45; C181 17.09 0.63 16.75; C182 18.37 0.18 17.02; S183 16.70 1.30 13.84; H189 16.30 -0.13 16.66; H190 17.07 0.93 15.49; H191 18.73 -0.77 16.66; H192 19.09 0.86 17.44", "the surface after the step": "Cu87 2.93 2.57 12.15; Cu91 2.93 -0.07 12.14; Cu92 5.07 1.25 12.16; C180 4.90 1.29 17.84; C181 3.95 1.28 16.65; C182 4.68 1.27 15.32; S183 3.46 1.25 13.94; H189 3.29 0.40 16.71; H190 3.29 2.15 16.70; H191 5.32 0.39 15.21; H192 5.31 2.16 15.19"}, "notes_on_the_results": {"doubts": ["Its saddle is that of one stage of the reaction, and wasn't joined to the reactants and the product, so a higher one may lie on the way.", "The single point of the saddle, whose energy is the one used, lies 0.08 eV below the run that made its structure, so the two are probably in different electronic states."]}}, {"sort": "S–C scission", "equation": "C₄H₉S* → C₄H₉* + S*", "reacting_bonds": {"where_the_path's_search_began": "with the C brought to a Cu atom bonded to nine Cu and one S, for the second molecule that was tried", "bonds_to_break": ["S155–C154"], "pairs_that_the_search_drew_together": ["C154–Cu86"]}, "outcome": "One saddle was found on the path.", "values": [{"quantity": "energy of the highest saddle, from the surface before it", "eV": {"r²SCAN+rVV10": 1.55, "optB88-vdW": 1.41, "rev-vdW-DF2": 1.43, "RPBE": 1.61}, "agreement": "The slab's 3 methods with dispersion agree on the sign, and span 0.14 eV, or 9% of r²SCAN+rVV10's value. RPBE, without dispersion, has the same sign as r²SCAN+rVV10."}, {"quantity": "reaction energy with all the products on the surface, from the surface before it", "eV": {"r²SCAN+rVV10": 1.39, "optB88-vdW": 1.25, "rev-vdW-DF2": 1.29, "RPBE": 1.49}, "agreement": "The slab's 3 methods with dispersion agree on the sign, and span 0.14 eV, or 10% of r²SCAN+rVV10's value. RPBE, without dispersion, has the same sign as r²SCAN+rVV10."}], "states": [{"state": "the saddle", "is": "a saddle", "energy_eV": 1.55, "lengths_Å": {"S155–C154": 2.62, "C154–Cu86": 2.26}, "imaginary_wavenumber_per_cm": 161, "bonded_neighbours_Å": {"Cu86": "S155 2.22, C154 2.26, Cu84 2.52, Cu90 2.52, Cu91 2.59, Cu87 2.59, Cu83 2.67, Cu103 2.68", "C154": "H164 1.09, H163 1.09, C153 1.51, Cu86 2.26", "S155": "Cu103 2.16, Cu83 2.17, Cu86 2.22"}, "bader_charges_e": {"Cu86": 0.31, "C154": -0.16, "S155": -0.59}, "work_function_eV": 3.08, "dipole_e_Å": 1.53, "other_bonds_since_the_reactants": "Cu56–Cu86, Cu59–Cu86 and Cu76–Cu86 parted"}, {"state": "the path's end", "is": "a minimum", "energy_eV": 1.39, "lengths_Å": {"S155–C154": 3.08, "C154–Cu86": 2.03}, "bonded_neighbours_Å": {"Cu86": "C154 2.03, S155 2.31, Cu84 2.57, Cu90 2.57, Cu83 2.67, Cu103 2.67, Cu87 2.72, Cu91 2.72", "C154": "H164 1.09, H163 1.09, C153 1.52, Cu86 2.03", "S155": "Cu103 2.16, Cu83 2.16, Cu86 2.31, Cu98 2.39"}, "bader_charges_e": {"Cu86": 0.33, "C154": -0.18, "S155": -0.67}, "work_function_eV": 3.19, "dipole_e_Å": 1.44, "other_bonds_since_the_reactants": "Cu98–S155 formed, and Cu56–Cu86, Cu59–Cu86 and Cu76–Cu86 parted"}]}], "other_sorts_that_were_searched": [{"sort": "joining as a disulfide", "equation": "2 C₄H₉S* → (C₄H₉S)₂", "outcome": "The potential ranked it behind those above, so DFT didn't follow it."}], "rates": {"about": "Rates are by transition-state theory, from each named method's energies on r²SCAN+rVV10's structures, with a value for each temperature. The spread is the range of the methods' logarithms. rev-vdW-DF2 and optB88-vdW are close kin, so their agreement shows little. Gases are ideal, with their translation, rigid rotation, symmetry number and spin. Calculated vibrations are r²SCAN+rVV10's harmonic ones, of the whole molecule and of the surface's light atoms that it engages. A small imaginary one counts as real, and any under 50 cm⁻¹ is raised to that. Estimated vibrations come from a rule of ours, which turns a gas's rigid motions into soft vibrations and is fitted to calculated ones, so their prefactors are only typical ones. On 919 calculated states, most of them outside that fit, it misses the free energy's thermal part by 12% on average (about 13-fold in a rate at 280 °C), and by far more with bulky ligands, so it's shifted to match a like calculated state where there is one. Every site is taken to cover 0.2 nm², to match the calculated one, to ignore its neighbours and to trap each molecule that strikes it while it's empty. Desorption follows from that by detailed balance. “At once” marks a constant over kT/h, about 10¹³ s⁻¹, where this theory fails and no spread is given. A reaction's rate is how fast an unreacted site is converted for good, if that were its only reaction. A product can fall back until its by-product leaves, or until a further step uses it up, which is assumed to take a second. Only the time that a site spends unreacted is counted, so a rate can exceed that step's. A layer's group that leaves as a molecule counts as lost only once it's in the gas. Tunnelling, other conformers and a weakly bound molecule's free gliding are left out, so the spread isn't the whole error. These are single steps on an ideal face, and not rates of growth.", "celsius": [150, 250, 350, 450], "reactions": [{"equation": "C₄H₉S* → C₄H₈ + SH*", "vibrations": "estimated", "over_its_transition_state": {"log10_prefactor_per_second_at_250_C": 13.0, "arrhenius_activation_energy_eV_at_250_C": {"r²SCAN+rVV10": 1.98, "rev-vdW-DF2": 2.0, "optB88-vdW": 2.0}, "log10_rate_constant_per_second": {"r²SCAN+rVV10": [-10.6, -6.1, -3.0, -0.8], "rev-vdW-DF2": [-10.8, -6.3, -3.2, -0.9], "optB88-vdW": [-10.8, -6.3, -3.2, -0.9], "spread": [0.2, 0.2, 0.2, 0.1]}}, "log10_rate_per_site_per_second_if_it_were_the_only_reaction": {"r²SCAN+rVV10": [-10.6, -6.1, -3.0, -0.8], "rev-vdW-DF2": [-10.8, -6.3, -3.2, -0.9], "optB88-vdW": [-10.8, -6.3, -3.2, -0.9], "spread": [0.2, 0.2, 0.2, 0.1]}}, {"equation": "C₄H₉S* → C₄H₉* + S*", "note": "By r²SCAN+rVV10 at 150 °C its product mostly falls back, so its rate rests on the assumed further step, and would be higher if that is quicker, as when its parts move apart on the metal or one of them desorbs.", "vibrations": "calculated and estimated", "over_its_transition_state": {"log10_prefactor_per_second_at_250_C": 13.0, "log10_rate_constant_per_second": {"r²SCAN+rVV10": [-5.1, -1.6, 0.7, 2.4], "rev-vdW-DF2": [-3.7, -0.5, 1.7, 3.3], "optB88-vdW": [-3.4, -0.3, 1.9, 3.4], "spread": [1.7, 1.3, 1.2, 1.0]}}, "log10_rate_per_site_per_second_if_it_were_the_only_reaction": {"r²SCAN+rVV10": [-16.2, -13.2, -11.1, -9.7], "rev-vdW-DF2": [-14.9, -12.2, -10.3, -8.9], "optB88-vdW": [-14.4, -11.7, -9.9, -8.6], "spread": [1.8, 1.5, 1.2, 1.1]}}]}, "notes_on_the_results": {"doubts": ["In C₄H₉S* → C₄H₉* + S* nothing was followed to the gas. Its products lie where the path ended, which may be far above their lowest places. So the molecule may decompose nearly as fast as it crosses that top."]}, "run_times": ["r²SCAN+rVV10 relaxation, with the learned potential PET-MAD choosing the steps, 2 runs (222 to 234 atoms): 258 to 267 s each on 16 vCPUs (AMD EPYC).", "r²SCAN+rVV10 single point, with a search for lower electronic states, 6 runs (222 to 234 atoms): 1,120 to 4,573 s each on 16 vCPUs (AMD EPYC, Intel Xeon).", "search for the step's paths with the learned potential PET-MAD and D3(BJ), 3 runs (234 atoms): 2,666 to 10,830 s each on 32 vCPUs (AMD EPYC, Intel Xeon).", "r²SCAN+rVV10 search for saddles and their ends in the DFT code, with the learned potential PET-MAD choosing the steps, 2 runs (234 atoms): 4,751 to 9,418 s each on 16 vCPUs (AMD EPYC).", "rev-vdW-DF2 single point, with a search for lower electronic states, 2 runs (222 to 234 atoms): 994 to 1,196 s each on 16 vCPUs (AMD EPYC, Intel Xeon).", "optB88-vdW single point, with a search for lower electronic states, 2 runs (222 to 234 atoms): 768 to 1,223 s each on 16 vCPUs (AMD EPYC).", "RPBE single point, with a search for lower electronic states, 2 runs (222 to 234 atoms): 608 to 941 s each on 16 vCPUs (AMD EPYC).", "rev-vdW-DF2 single points on 2 structures in the DFT code, with a search for lower electronic states (234 atoms): 1,456 s on 16 vCPUs (AMD EPYC).", "optB88-vdW single points on 2 structures in the DFT code, with a search for lower electronic states (234 atoms): 2,234 s on 16 vCPUs (AMD EPYC).", "RPBE single points on 2 structures in the DFT code, with a search for lower electronic states (234 atoms): 1,383 s on 16 vCPUs (AMD EPYC).", "search for the lowest product with the learned potential PET-MAD and D3(BJ) (234 atoms): 651 s on 32 vCPUs (Intel Xeon).", "r²SCAN+rVV10 relaxation of a molecule in the DFT code, with the learned potential PET-MAD choosing the steps (12 atoms): 29 s on 8 vCPUs (Intel Xeon).", "r²SCAN+rVV10 single point of a molecule in the DFT code, with a search for lower electronic states (12 atoms): 42 s on 8 vCPUs (AMD EPYC).", "r²SCAN+rVV10 search near a path's top in the DFT code, with the learned potential PET-MAD choosing the steps (234 atoms): 2,959 s on 16 vCPUs (AMD EPYC).", "rev-vdW-DF2 single point, with a search for lower electronic states (234 atoms): 667 s on 32 vCPUs (AMD EPYC).", "optB88-vdW single point, with a search for lower electronic states (234 atoms): 1,184 s on 32 vCPUs (Intel Xeon).", "RPBE single point, with a search for lower electronic states (234 atoms): 1,105 s on 32 vCPUs (Intel Xeon).", "rev-vdW-DF2 single point of a molecule in the DFT code, with a search for lower electronic states (12 atoms): 21 s on 8 vCPUs (Intel Xeon).", "optB88-vdW single point of a molecule in the DFT code, with a search for lower electronic states (12 atoms): 22 s on 8 vCPUs (Intel Xeon).", "RPBE single point of a molecule in the DFT code, with a search for lower electronic states (12 atoms): 13 s on 8 vCPUs (Intel Xeon).", "r²SCAN+rVV10 force constants by finite differences in the DFT code, 2 runs (234 atoms): 1,453 to 5,467 s each on 16 vCPUs (AMD EPYC, Intel Xeon)."]}